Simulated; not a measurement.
{"formula": "EuAu2Al2", "space_group": "P4/nmm", "property": "magnetic moments under pressure", "method": {"name": "r²SCAN, from cells of slightly less and more volume with the shape and atoms relaxed, at 0 K", "program": "dft", "known_error": "In our tests of r²SCAN on three strongly magnetic metals, the net moment's fall with pressure was within 12% of the measured one in two of them, but three times too small in YFe₂, and in 29 crystals whose d ln m/d ln V was 1 or more, another meta-GGA found no magnetic order in half, and typically differed by a factor of two in the rest."}, "notes": ["The values leave out spin–orbit coupling.", "The remaining notes are on the crystal's structure and ground state.", "r²SCAN puts Eu's filled 4f levels too high, which narrows the gap of a compound of divalent Eu or closes it, and its volume can be 5% too small.", "r²SCAN can choose the wrong magnetic order in a metal."], "caution": "The crystal's structure or ground state is in some doubt; see the notes after the results.", "values": {"log_moment_slope_with_log_volume": 0.01, "hydrostatic_bulk_modulus_GPa": 88.7}, "structure": {"origin_choice": 2, "cell": {"a": 4.432, "c": 10.466}, "sites": [["Eu", "2c", 0.25, 0.25, 0.2488], ["Au", "2a", 0.75, 0.25, 0], ["Au", "2c", 0.25, 0.25, 0.6304], ["Al", "2b", 0.75, 0.25, 0.5], ["Al", "2c", 0.25, 0.25, 0.8721]], "relaxed_in": "r²SCAN", "starting_structure": "a calculated one from the Materials Project"}, "ground_state": {"method": "r²SCAN", "program": "dft", "energy_above_hull_meV_per_atom": 0, "magnetic_order": "antiferromagnetic"}, "notes_on_the_results": {"notes": ["With 2% less and more volume (steps of 0.02 in ln V), and the shape and atoms relaxed, in the same magnetic order, the pressure changes by +1.86 and −1.69 GPa, which is a bulk modulus of 88.7 GPa. Each 1% of volume changes a by 0.37% and c by 0.25%.", "The integral of the spin density's size, which is 1.44 μB per atom, changes by −0.02% when squeezed and by +0.02% when stretched, so d ln m/d ln V is 0.01.", "The remaining notes are on the crystal's structure and ground state.", "Spin–orbit coupling takes the ground state's density of states at the Fermi level from 0.64 to 0.86 per eV per atom. So large a change may come from a sharp peak, and is then unreliable."]}, "run_times": {"this_property": ["r²SCAN relaxation in a fixed cell, 6 runs (20 atoms, 216 k-points, spin-polarised): from 42 s (2 steps) to 1.9 min (3 steps) on 16 vCPUs (AMD EPYC), summing to 8.6 min."]}}